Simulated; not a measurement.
{"formula": "AgZn3", "space_group": "P-6m2", "property": "Bader charges", "method": {"name": "r²SCAN, with Bader's analysis of the density", "program": "our DFT code", "known_error": "In our tests on over 100 crystals, our DFT code's and VASP's mean charges of an element differed by 0.01 e in the median, and by about 0.3 e at most, in perchlorates, where our DFT code's match a calculation with all the electrons."}, "notes": ["Sites are numbered by element in the order of the structure's list, and are given only where an element's atoms differ by 0.05 e or more.", "A Bader charge is not an oxidation state: in a salt it's usually smaller, and in an alloy it also counts how the atoms share the space.", "Our own script averages the atoms' charges, and gives any maximum of the density on a bond between two like atoms of a non-metal or metalloid to those atoms.", "Electrons between the atoms, as in an electride, count as an atom's unless the density has a maximum there."], "caution": "The crystal's structure or ground state is in some doubt; see the notes after the results.", "structure": {"cell": {"a": 2.83, "c": 8.646}, "sites": [["Ag", "1a", 0, 0, 0], ["Zn", "1b", 0, 0, 0.5], ["Zn", "2h", "1/3", "2/3", 0.2559]], "relaxed_in": "r²SCAN", "starting_structure": "a calculated one from the Materials Project"}, "values": {"mean_charges_e": {"Ag": -0.19, "Zn": 0.06}, "charges_of_unlike_sites_e": {"Zn1": -0.02, "Zn2": 0.11}, "mean_basin_volumes_Å3": {"Ag": 16.8, "Zn": 14.4}}, "ground_state": {"method": "r²SCAN", "program": "our DFT code", "energy_above_hull_meV_per_atom": 19, "magnetic_order": "none"}, "notes_on_the_results": {"notes": ["The remaining notes are on the crystal's structure and ground state.", "Another structure of this formula, one from the Materials Project in space group P6_3/mmc, lies 13 meV per atom below the crystal."]}, "run_times": {"this_property": ["Our DFT code, r²SCAN single point with Bader charges (4 atoms, 4,232 k-points): 25 s on 4 vCPUs (AMD EPYC)."]}}